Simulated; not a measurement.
{"material": "amorphous Ti₆₇Ge₃₃ oxide", "nominal_atomic_percent": {"Ge": 11.0, "O": 66.67, "Ti": 22.33}, "how_its_cells_were_made": "The learned potential PET-MAD-S 1.6 cooled 6 melts of about 100 atoms (starting temperature 2900 to 3300 K) at 63 to 73 K/ps, with its pressure corrected to DFT's, to 45% of their starting temperature, and then to 300 K in a few ps. VASP, in r²SCAN+rVV10 without spin, then relaxed each glass's atoms and volume at 0 K. Springs kept the hot anions from pairing. So fast a quench leaves more disorder than a real glass has, and the composition may really crystallise or unmix.", "cell": "Number 3 of 6. One cell's values scatter about the glass's.", "atoms_in_the_cell": {"Ge": 11, "O": 68, "Ti": 23}, "structure": {"method": "A learned potential's quench, last relaxed in r²SCAN+rVV10 by our DFT code.", "cubic_cell_side_angstrom": 10.816, "positions_angstrom": {"Ge": [[6.77, 7.81, 4.01], [7.11, 2.87, 3.55], [9.8, 6.92, 4.59], [8.33, 7.92, 7.8], [0.4, 6.96, 7.86], [9.93, 4.13, 3.79], [8.44, 2.64, 8.9], [9.79, 6.64, 1.24], [5.02, 6.04, 6.31], [6.88, 9.07, 1.18], [3.35, 1.91, 0.13]], "O": [[2.39, 2.45, 4.38], [3.19, 1.24, 6.94], [9.22, 3.7, 7.74], [6.99, 7.09, 8.44], [7.43, 1.61, 4.71], [8.81, 5.32, 0.6], [8.48, 1.11, 8.05], [7.7, 8.22, 2.47], [10.37, 10.73, 0.62], [0.21, 10.74, 8.93], [8.65, 0.18, 2.73], [0.31, 9.05, 2.82], [9.4, 8.13, 0.41], [0.58, 0.93, 3.0], [2.71, 9.66, 2.77], [10.45, 2.86, 5.02], [3.38, 7.89, 9.63], [8.18, 4.21, 3.89], [1.03, 2.88, 7.46], [4.27, 6.99, 7.59], [2.2, 2.95, 1.13], [2.6, 0.39, 0.91], [1.33, 8.9, 0.39], [3.48, 4.2, 8.02], [7.61, 2.47, 1.88], [4.0, 5.51, 5.02], [4.37, 3.37, 10.41], [7.12, 3.68, 9.51], [9.57, 6.8, 7.23], [0.53, 7.39, 9.52], [3.67, 4.57, 2.44], [0.9, 5.29, 7.63], [4.28, 0.78, 3.88], [8.15, 7.2, 4.97], [5.43, 7.03, 3.18], [0.09, 8.07, 5.17], [4.53, 0.73, 10.12], [3.54, 6.73, 1.22], [5.52, 9.88, 1.91], [10.64, 3.77, 2.29], [2.77, 10.29, 8.46], [5.11, 5.67, 9.78], [2.36, 7.23, 3.78], [4.41, 1.86, 1.72], [9.71, 6.3, 2.95], [8.88, 2.3, 10.58], [3.84, 9.2, 6.05], [0.33, 3.81, 10.07], [9.37, 10.51, 5.52], [6.59, 9.53, 4.54], [5.21, 9.37, 8.32], [6.15, 8.03, 0.01], [7.67, 10.41, 0.31], [6.13, 4.68, 1.17], [5.9, 7.47, 5.69], [1.58, 8.04, 7.18], [2.43, 5.2, 10.37], [7.68, 9.32, 6.98], [1.89, 10.53, 5.01], [10.4, 5.29, 5.11], [5.44, 2.14, 8.12], [5.47, 3.3, 3.89], [0.34, 0.75, 6.65], [5.46, 0.24, 6.38], [9.47, 9.04, 8.59], [2.29, 2.1, 9.41], [0.68, 6.21, 1.06], [5.92, 4.77, 7.06]], "Ti": [[10.64, 3.94, 6.7], [8.75, 0.8, 1.04], [3.81, 6.26, 3.34], [1.1, 10.37, 1.78], [1.5, 8.79, 4.14], [0.94, 1.38, 4.66], [4.04, 10.78, 2.2], [5.23, 3.86, 8.54], [0.96, 4.22, 0.81], [7.62, 3.95, 0.56], [2.2, 7.16, 0.08], [3.68, 0.21, 5.53], [1.55, 0.93, 8.09], [3.17, 8.58, 7.8], [1.92, 4.01, 8.84], [3.86, 2.82, 3.21], [4.57, 0.5, 8.37], [5.85, 9.31, 6.49], [9.64, 10.69, 7.39], [8.02, 10.77, 4.4], [5.38, 7.43, 9.34], [4.36, 4.98, 0.54], [10.61, 9.18, 10.21]]}}, "density": {"method": "The volume that VASP's r²SCAN+rVV10 gave after the learned potential's quench.", "known_error": "It was 4% from the measured density (root mean square) in 45 oxide glasses and dense films.", "g_per_cm3": 3.92}, "thermal_conductivity": {"method": "Calculated by the harmonic theory of Allen and Feldman, in r²SCAN+rVV10 without spin, by our plane-wave PAW DFT code. That relaxed the cell's atoms again at its volume, to 0.003 eV/Å, and found its force constants by perturbation theory, at 500 eV and Γ. They were interpolated to 4×4×4 wavevectors, with the long-ranged forces of the Born charges. A mode's diffusivity sums its couplings to the others by the heat flux, and we gave that sum's delta function a Gaussian's standard deviation of 1.2 meV, which is four spacings of the lower half of the modes. The modes have Bose–Einstein statistics, and the structure is frozen at every temperature. Anharmonicity, the long free paths of sound waves, any electrons' heat and a film's interfaces are left out.", "known_error": "It usually reads low, and it failed its check on films. For about 55 bulk oxide glasses at room temperature, it gave a median 0.8 of the measured value, and 0.65 to 1.1 for eight in ten. About a quarter of those were measured as diffusivities, which we multiplied by our own heat capacities. For 19 oxide and nitride films the median was 0.8 too, but that range was 0.5 to 1.6, and it predicted the changes between one laboratory's films no better than assuming none. In–Zn and In–Ga–Zn oxides read 0.45 to 0.75, and no oxide of Hf or Zr could be checked. Other temperatures are nearly unchecked, and the cold values can be much lower still, as Si₃N₄'s was at 100 K.", "cautions": ["Some of these results are doubtful; see the notes after them."], "at_300_k_w_per_m_k": 0.964, "along_x_y_and_z_at_300_k_w_per_m_k": [0.934, 0.939, 1.02], "by_temperature_w_per_m_k": {"100 K": 0.462, "150 K": 0.651, "200 K": 0.788, "250 K": 0.889, "300 K": 0.964, "400 K": 1.06, "500 K": 1.12, "600 K": 1.15}, "notes_on_the_results": {"cautions": ["In this cell, some interpolated modes away from Γ are imaginary, and are left out."]}}, "dielectric_response": {"method": "Perturbation theory in r²SCAN+rVV10 by our DFT code, on a shifted 2×2×2 mesh, with the ions' part from the harmonic modes at Γ. One soft mode can dominate that part in a cell.", "known_error": "These weren't themselves checked against measurements. In 356 oxide cells both constants were a median 2% above those of a method in VASP, whose static constant erred by about 25% against measured oxides. That one was 1.6 to 1.8 times too high for five of nine films with much La or Zr, and only 0.4 to 0.6 of the four highest measured constants, those of Nb₂O₅, SrTa₂O₆, LaLuO₃ and a bismuth borate.", "electronic_dielectric_constant": 4.39, "static_dielectric_constant": 17.3, "mean_born_charges_e": {"Ge": 4.12, "O": -2.3, "Ti": 4.81}}, "run_times": ["r²SCAN+rVV10 relaxation, perturbation theory with a field and Allen–Feldman sums in our DFT code (102 atoms): 599 s on 16 vCPUs (AMD EPYC)."]}